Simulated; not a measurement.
{"title": "First ligand exchange, on α-cristobalite SiO₂(101) with 4.9 single silanols per nm²: Sb(OEt)₃ binds at O–H and loses OEt as EtOH", "sort": "first ligand exchange", "process": "Steps of this sort occur in a precursor's half-cycle of atomic layer deposition. These molecules and this surface are one of many combinations that were calculated for comparison, and need not be a working process.", "equation": "O–H* + Sb(OEt)₃ → O–Sb(OEt)₂* + EtOH", "notation": "A star marks what is bound to the surface. OEt is ethoxo.", "surface": "α-cristobalite SiO₂(101) with 4.9 single silanols per nm²", "molecules": ["Sb(OEt)₃, triethoxoantimony", "EtOH, ethanol"], "series": [{"series": "on several surfaces: Sb(OEt)₃ binds at X–H and loses OEt as EtOH", "what_changes": "the surface", "here": "α-cristobalite SiO₂(101) with 4.9 single silanols per nm²"}, {"series": "on α-cristobalite SiO₂(101) with 4.9 single silanols per nm²: M(OEt)₃ binds at O–H and loses OEt as EtOH", "what_changes": "the central atom M", "here": "Sb"}, {"series": "on α-cristobalite SiO₂(101) with 4.9 single silanols per nm²: SbL₃ binds at O–H and loses L as HL", "what_changes": "the ligand L", "here": "OEt"}], "method": {"slab": "The slab was cut from the bulk crystal, with two sheets of tetrahedra. Its lowest layers are held at the bulk's places, and their cut bonds are capped with H. Its top was annealed with the learned potential PET-MAD-S 1.6, and r²SCAN+rVV10 then chose among several forms. The cell has r²SCAN+rVV10's own lattice constants. For this record DFT relaxed all but the 40 held atoms of the slab's 112 (Si₃₂H₁₆O₆₄), in a periodic cell of 12.86 by 12.86 Å at 99° (1.63 nm²) that is 27.5 Å high.", "dft": "Plane-wave PAW DFT in our DFT code, with a cutoff of 540 eV (around which the plane waves fade out), the Γ point alone, Gaussian smearing of 0.01 eV and a dipole correction. Each gas is one molecule in a box, at the same cutoff. Structures were converged on r²SCAN+rVV10's own forces, to 0.03 eV/Å unless a doubt says otherwise, by our optimiser, in which a learned potential only chooses the next point. Each energy is then a single point with a search for lower electronic states, magnetic ones included. The values in HSE06-D3(BJ), rev-vdW-DF2, RPBE and ωB97M-V are such single points on r²SCAN+rVV10's structures, and not those methods' own minima or saddles. RPBE has no dispersion term, so can put a state that dispersion binds, as it does a large adsorbed molecule, far too high.", "search": "Paths were searched with the potential PET-MAD (PET-MAD-S 1.6, learned from r²SCAN without spin), with D3(BJ) added. From 16 choices of reacting atoms it relaxed 261 poses with the bonds half made, tried to climb from 33 of them to saddles, and drove the bonds from 20 other starts, and found 52 paths, repeats included. The choices were of these sorts: at an OH bonded to one Si, with that group's own hydrogen; at an OH bonded to one Si, with the proton of a neighbour, an OH bonded to one Si; at an OH bonded to one Si, with that group's own hydrogen, from a start that also touches an OH bonded to one Si. A second learned potential made 192 further searches for saddles and relaxed 200 poses of the adsorbed gas. The path that is given began as the second potential's proposal. 10 of the lowest paths were then tried in DFT. The record gives one that runs downhill from the gas if there is one, and otherwise the lowest, preferring those without side reactions. Each saddle has a negative curvature in DFT, and was followed down on both sides. A lower path, or another reaction altogether, may exist. Any barrier between the gas and the path's start wasn't searched for in DFT.", "clusters": "A value “on a cluster” is the slab's in ωB97M-V, plus the named method's less ωB97M-V's on C6H19O4SbSi, which is cut from each structure around the reacting atoms, with H on its 3 cut bonds. A gas is its own cluster. Those runs are our DFT code's, all-electron and scalar-relativistic, with the functionals in x2c-TZVPPall with added diffuse functions, and with no counterpoise correction. CCSD(T) is on restricted Hartree–Fock orbitals, with a frozen core and frozen natural orbitals, in x2c-TZVPPall, and MP2 adds the step to x2c-QZVPPall with diffuse functions, without extrapolating. Whatever the cluster leaves out, such as most of a molecule's binding by dispersion, stays the hybrid's. As a test of the cut, the change from r²SCAN+rVV10 to ωB97M-V in the barrier differs by 0.03 eV between cluster and slab, or 5% of that value.", "zero_point_terms": "They are harmonic, from the vibrations of 10 atoms at and around the reacting bonds, with all the others held. Each is for r²SCAN+rVV10's own states, and needn't suit a method whose value is between others. None is given for a value whose free molecule isn't wholly among those atoms.", "warnings": "The optimiser's points go through the program's interface for dynamics, which can warn of a trajectory's energy whenever the search jumps to an unrelated structure. A real change of electronic state at a given structure shows against its single point, and is then listed as a doubt."}, "known_errors": ["This sort of step missed our check against measurements. Against 4 measured apparent activation energies, of silanes with silica's OH and of water with Al–CH₃, with zero-point terms added, r²SCAN+rVV10 was off by 0.27 eV on average (31% of their mean size), and too low in 2. On the same structures the error was 0.26 eV (30%) in HSE06-D3(BJ), 0.28 eV (33%) in rev-vdW-DF2, 0.48 eV (56%) in RPBE. Of 5 differences over 0.3 eV between those cases, r²SCAN+rVV10 had the right sign in 3, and was off by 0.45 eV (55%) on average. One reference was measured in supercritical CO₂, and one is our slope through two measured rates. No barrier of a metal precursor, or on a nitride, was checked. As a rough test of energies, one molecule's ligand exchanges in r²SCAN+rVV10 released this share of a whole cycle's measured heat, which includes the film's condensation: 72% for Al₂O₃.", "In 97 random steps of this kind, searched with one potential, a second search with twice the tries found a path more than 0.1 eV lower, or one with no barrier, in 16, where barriers averaged 0.9 eV. Three slower ones hadn't ended, and neither search can find a mechanism that wasn't among its routes.", "On our structures, mostly of non-metals, VASP's single points repeated 133 of r²SCAN+rVV10's barriers to 0.008 eV on average (1% of their mean size), and 159 reaction energies to 0.012 eV (1%). A finer k-mesh moved such values by under 0.01 eV on average (under 1%), and by 0.17 eV at most.", "Energies are electronic ones, extrapolated to no smearing, with no zero-point, thermal or entropy terms and no spin–orbit coupling. They hold for this slab and coverage, and the slab's size wasn't varied for this case."], "doubts": ["Some of these results are doubtful; see the notes after them."], "reacting_bonds": {"site_and_mechanism": "at an OH bonded to one Si, with that group's own hydrogen", "bonds_to_form": ["H109–O116", "Sb113–O105"], "bonds_to_break": ["O105–H109"], "bonds_free_to_break_or_stay": ["Sb113–O116"]}, "outcome": "One saddle was found on the path. The path's largest rise is from the path's end to the products apart.", "values": [{"quantity": "barrier", "definition": "The energy of the saddle less that of the path's start.", "eV": {"r²SCAN+rVV10": 0.57, "CCSD(T) on a cluster": 0.67, "HSE06-D3(BJ)": 0.6, "rev-vdW-DF2": 0.52, "RPBE": 0.66, "ωB97M-V": 0.65}, "agreement": "The slab's 4 methods with dispersion span 0.13 eV, or 23% of r²SCAN+rVV10's value.", "zero_point_term_to_add_eV": {"r²SCAN+rVV10": -0.07}}, {"quantity": "saddle's energy from the gas", "definition": "The energy of the saddle less that of the reactants apart. It's negative where the saddle lies below the gas's level.", "eV": {"r²SCAN+rVV10": -0.75, "CCSD(T) on a cluster": -0.64, "HSE06-D3(BJ)": -0.74, "rev-vdW-DF2": -0.66, "RPBE": 0.69, "ωB97M-V": -0.67}, "agreement": "The slab's 4 methods with dispersion agree on the sign, and span 0.09 eV, or 12% of r²SCAN+rVV10's value. RPBE, without dispersion, has the opposite sign to r²SCAN+rVV10."}, {"quantity": "reverse barrier", "definition": "The energy of the saddle less that of the path's end.", "eV": {"r²SCAN+rVV10": 0.88, "CCSD(T) on a cluster": 0.96, "HSE06-D3(BJ)": 0.94, "rev-vdW-DF2": 0.79, "RPBE": 0.86, "ωB97M-V": 0.97}, "agreement": "The slab's 4 methods with dispersion span 0.18 eV, or 20% of r²SCAN+rVV10's value.", "zero_point_term_to_add_eV": {"r²SCAN+rVV10": -0.1}}, {"quantity": "largest rise", "definition": "Each method's own largest rise from one state to a later one, between the reactants and the products, among the states that it calculated. In r²SCAN+rVV10 it's from the path's end to the products apart.", "eV": {"r²SCAN+rVV10": 0.87, "CCSD(T) on a cluster": 0.82, "HSE06-D3(BJ)": 0.8, "rev-vdW-DF2": 0.79, "RPBE": 0.69, "ωB97M-V": 0.86}, "agreement": "The slab's 4 methods with dispersion span 0.08 eV, or 9% of r²SCAN+rVV10's value."}, {"quantity": "adsorption energy", "definition": "The energy of the path's start less that of the reactants apart. It's negative where the gas binds, before it reacts. Only places near the reacting sites were searched.", "eV": {"r²SCAN+rVV10": -1.32, "CCSD(T) on a cluster": -1.31, "HSE06-D3(BJ)": -1.34, "rev-vdW-DF2": -1.18, "RPBE": 0.03, "ωB97M-V": -1.31}, "agreement": "The slab's 4 methods with dispersion agree on the sign, and span 0.16 eV, or 12% of r²SCAN+rVV10's value."}, {"quantity": "reaction energy", "definition": "The energy of the products apart less that of the reactants apart. It's negative where the step releases energy. The surface after was relaxed from this path's end, and may not be in its lowest form.", "eV": {"r²SCAN+rVV10": -0.76, "CCSD(T) on a cluster": -0.78, "HSE06-D3(BJ)": -0.88, "rev-vdW-DF2": -0.67, "RPBE": -0.13, "ωB97M-V": -0.78}, "agreement": "The slab's 4 methods with dispersion agree on the sign, and span 0.21 eV, or 28% of r²SCAN+rVV10's value. RPBE, without dispersion, has the same sign as r²SCAN+rVV10."}, {"quantity": "reaction energy to the lowest product found", "definition": "The same equation's energy, to the lowest product of a separate search over sites and conformers, which a learned potential proposed and DFT relaxed. No path to that product was calculated. This case's series take this value. Its route or site, before it relaxed: at an OH bonded to one Si, with that group's own hydrogen, from a start that also touches an OH bonded to one Si. In it O98 is bonded to Si74 and Sb113; O105 is bonded to H109 and Si81; Sb113 is bonded to O132, O98 and O116.", "eV": {"r²SCAN+rVV10": -0.96, "HSE06-D3(BJ)": -1.11, "rev-vdW-DF2": -0.88, "RPBE": -0.19, "ωB97M-V": -1.02}, "agreement": "The slab's 4 methods with dispersion agree on the sign, and span 0.23 eV, or 24% of r²SCAN+rVV10's value. RPBE, without dispersion, has the same sign as r²SCAN+rVV10."}, {"quantity": "reaction energy before anything leaves", "definition": "The energy of the path's end less that of the reactants apart.", "eV": {"r²SCAN+rVV10": -1.63, "CCSD(T) on a cluster": -1.6, "HSE06-D3(BJ)": -1.69, "rev-vdW-DF2": -1.45, "RPBE": -0.17, "ωB97M-V": -1.64}, "agreement": "The slab's 4 methods with dispersion agree on the sign, and span 0.24 eV, or 15% of r²SCAN+rVV10's value. RPBE, without dispersion, has the same sign as r²SCAN+rVV10."}, {"quantity": "desorption energy of what leaves", "definition": "The energy of the products apart less that of the path's end. It includes the surface's relaxation afterwards, and no barrier to it was searched for.", "eV": {"r²SCAN+rVV10": 0.87, "CCSD(T) on a cluster": 0.82, "HSE06-D3(BJ)": 0.8, "rev-vdW-DF2": 0.79, "RPBE": 0.04, "ωB97M-V": 0.86}, "agreement": "The slab's 4 methods with dispersion agree on the sign, and span 0.08 eV, or 9% of r²SCAN+rVV10's value. RPBE, without dispersion, has the same sign as r²SCAN+rVV10."}], "rate_constants": {"about": "log₁₀ of rates in s⁻¹ over one saddle at one site, by harmonic transition-state theory. Each takes its method's energies, and r²SCAN+rVV10's quantum vibrations of the atoms that the zero-point terms cover, with those under 50 cm⁻¹ raised to that. The spread is that of the methods with dispersion. It isn't the whole error, since tunnelling, other paths, anharmonic motion and the other atoms' entropy are left out. None is given where a barrier is too low for the theory, or from a molecule that the method binds by under 3kT. They haven't been checked against measurements, and aren't rates of growth or etching.", "tables": [{"of": "From the path's start over the saddle. The molecule can desorb instead, so this doesn't rank gases by how readily they react. Another stretch of the step rises by more than this barrier, so the whole step can be slower.", "rates": [{"celsius": 100, "log10_per_second": {"r²SCAN+rVV10": 5.7, "CCSD(T) on a cluster": 4.3, "HSE06-D3(BJ)": 5.4, "rev-vdW-DF2": 6.5, "RPBE": null, "ωB97M-V": 4.7}, "spread_in_decades": 2.2}, {"celsius": 200, "log10_per_second": {"r²SCAN+rVV10": 7.2, "CCSD(T) on a cluster": 6.1, "HSE06-D3(BJ)": 6.9, "rev-vdW-DF2": 7.7, "RPBE": null, "ωB97M-V": 6.4}, "spread_in_decades": 1.6}, {"celsius": 300, "log10_per_second": {"r²SCAN+rVV10": 8.1, "CCSD(T) on a cluster": 7.2, "HSE06-D3(BJ)": 7.9, "rev-vdW-DF2": 8.6, "RPBE": null, "ωB97M-V": 7.4}, "spread_in_decades": 1.4}, {"celsius": 400, "log10_per_second": {"r²SCAN+rVV10": 8.8, "CCSD(T) on a cluster": 8.0, "HSE06-D3(BJ)": 8.6, "rev-vdW-DF2": 9.2, "RPBE": null, "ωB97M-V": 8.2}, "spread_in_decades": 1.2}]}, {"of": "Backwards from the path's end over the saddle. The molecule can desorb instead, so this doesn't rank gases by how readily they react.", "rates": [{"celsius": 100, "log10_per_second": {"r²SCAN+rVV10": 2.0, "CCSD(T) on a cluster": 0.9, "HSE06-D3(BJ)": 1.1, "rev-vdW-DF2": 3.1, "RPBE": null, "ωB97M-V": 0.7}, "spread_in_decades": 2.4}, {"celsius": 200, "log10_per_second": {"r²SCAN+rVV10": 4.2, "CCSD(T) on a cluster": 3.3, "HSE06-D3(BJ)": 3.6, "rev-vdW-DF2": 5.2, "RPBE": null, "ωB97M-V": 3.2}, "spread_in_decades": 2.0}, {"celsius": 300, "log10_per_second": {"r²SCAN+rVV10": 5.7, "CCSD(T) on a cluster": 5.0, "HSE06-D3(BJ)": 5.1, "rev-vdW-DF2": 6.5, "RPBE": null, "ωB97M-V": 4.9}, "spread_in_decades": 1.6}, {"celsius": 400, "log10_per_second": {"r²SCAN+rVV10": 6.7, "CCSD(T) on a cluster": 6.1, "HSE06-D3(BJ)": 6.3, "rev-vdW-DF2": 7.4, "RPBE": null, "ωB97M-V": 6.0}, "spread_in_decades": 1.4}]}]}, "states": {"about": "All of these are r²SCAN+rVV10's, unless a key names another method. An atom's number is its place in the cell, and a bonded neighbour is any atom within about 1.3 times the sum of the covalent radii, which at a saddle can be a mere contact. Energies count from the surface before the step, with any arriving gas far away. An imaginary wavenumber is from DFT's curvature along a direction that the optimiser's model gave, so its size is a lower limit. Stiff vibrations are the harmonic ones above 1300 cm⁻¹, of the atoms around the reacting bonds alone. A slab's gap and edges are those of the whole thin slab at its k-points, surface states and underside included, so they aren't the material's own. Where a molecule has no bound empty level, its LUMO is a state of its box. The dipole is the whole cell's, and is positive where its positive end is on top.", "in_order": [{"state": "the surface before the step", "is": "a minimum", "lengths_Å": {"O105–H109": 0.96}, "stiff_vibrations_per_cm": [3799], "bonded_neighbours_Å": {"O105": "H109 0.96, Si81 1.63", "H109": "O105 0.96"}, "bader_charges_e": {"O105": -1.45, "H109": 0.62}, "gap_eV": {"r²SCAN+rVV10": 6.72, "HSE06-D3(BJ)": 7.77}, "band_edges_from_the_vacuum_eV": {"r²SCAN+rVV10": {"highest_filled": -8.31, "lowest_empty": -1.59}, "HSE06-D3(BJ)": {"highest_filled": -9.17, "lowest_empty": -1.4}}, "dipole_e_Å": -0.08}, {"state": "the arriving gas", "is": "a molecule of SbC₆H₁₅O₃", "lengths_Å": {"Sb113–O116": 1.96}, "stiff_vibrations_per_cm": [1381, 1512, 2978, 3009], "bonded_neighbours_Å": {"Sb113": "O124 1.94, O116 1.96, O132 1.97", "O116": "C115 1.43, Sb113 1.96"}, "bader_charges_e": {"Sb113": 1.89, "O116": -1.19}, "homo_lumo_gap_eV": {"r²SCAN+rVV10": 5.15, "HSE06-D3(BJ)": 6.0}}, {"state": "the path's start", "is": "a minimum", "energy_eV": -1.32, "lengths_Å": {"H109–O116": 1.86, "Sb113–O105": 3.15, "O105–H109": 0.97, "Sb113–O116": 2.01}, "stiff_vibrations_per_cm": [1399, 1508, 2982, 3025, 3577], "bonded_neighbours_Å": {"O105": "H109 0.97, Si81 1.62", "H109": "O105 0.97", "Sb113": "O124 1.93, O132 1.96, O116 2.01", "O116": "C115 1.45, Sb113 2.01"}, "bader_charges_e": {"O105": -1.48, "H109": 0.63, "Sb113": 1.92, "O116": -1.19, "sum over the atoms from the gas": 0.09}, "gap_eV": {"r²SCAN+rVV10": 5.25, "HSE06-D3(BJ)": 6.28}, "dipole_e_Å": 0.48}, {"state": "the saddle", "is": "a saddle", "energy_eV": -0.75, "lengths_Å": {"H109–O116": 1.09, "Sb113–O105": 2.34, "O105–H109": 1.36, "Sb113–O116": 2.2}, "angles_deg": {"O105–H109–O116": 140, "Sb113–O116–H109": 84, "H109–O105–Sb113": 73, "O116–Sb113–O105": 61}, "imaginary_wavenumber_per_cm": 271, "stiff_vibrations_per_cm": [1350, 1405, 1497, 2013, 3035, 3091], "bonded_neighbours_Å": {"O105": "Si81 1.60, Sb113 2.34", "H109": "O116 1.09", "Sb113": "O124 1.96, O132 1.96, O116 2.20, O105 2.34", "O116": "H109 1.09, C115 1.46, Sb113 2.20"}, "bader_charges_e": {"O105": -1.53, "H109": 0.65, "Sb113": 1.95, "O116": -1.19}, "gap_eV": {"r²SCAN+rVV10": 4.79, "HSE06-D3(BJ)": 5.83}, "dipole_e_Å": 0.43}, {"state": "the path's end", "is": "a minimum", "energy_eV": -1.63, "lengths_Å": {"H109–O116": 0.98, "Sb113–O105": 1.96, "O105–H109": 2.51, "Sb113–O116": 2.46}, "stiff_vibrations_per_cm": [1358, 1436, 1497, 3008, 3069, 3541], "bonded_neighbours_Å": {"O105": "Si81 1.61, Sb113 1.96", "H109": "O116 0.98", "Sb113": "O105 1.96, O124 1.98, O132 2.02, O116 2.46", "O116": "H109 0.98, C115 1.44, Sb113 2.46"}, "bader_charges_e": {"O105": -1.51, "H109": 0.63, "Sb113": 1.98, "O116": -1.19}, "gap_eV": {"r²SCAN+rVV10": 5.22, "HSE06-D3(BJ)": 6.1}, "dipole_e_Å": 0.62}, {"state": "the surface after the step", "is": "a minimum", "lengths_Å": {"Sb113–O105": 1.94}, "bonded_neighbours_Å": {"O105": "Si81 1.62, Sb113 1.94", "Sb113": "O105 1.94, O124 1.96, O132 1.97"}, "bader_charges_e": {"O105": -1.49, "Sb113": 1.94}, "gap_eV": {"r²SCAN+rVV10": 5.18, "HSE06-D3(BJ)": 6.05}, "band_edges_from_the_vacuum_eV": {"r²SCAN+rVV10": {"highest_filled": -6.75, "lowest_empty": -1.57}, "HSE06-D3(BJ)": {"highest_filled": -7.41, "lowest_empty": -1.35}}, "dipole_e_Å": 0.72}, {"state": "the leaving gas", "is": "a molecule of C₂H₆O", "lengths_Å": {"H109–O116": 0.96}, "stiff_vibrations_per_cm": [1436, 1519, 2963, 2995, 3826], "bonded_neighbours_Å": {"H109": "O116 0.96", "O116": "H109 0.96, C115 1.43"}, "bader_charges_e": {"H109": 0.56, "O116": -1.11}, "homo_lumo_gap_eV": {"r²SCAN+rVV10": 6.35, "HSE06-D3(BJ)": 6.97}}]}, "structures": {"about": "Positions in Å of the reacting groups and the atoms that hold them, with the vacuum along +z. The slab is periodic in its plane, so two bonded atoms may be printed a cell apart. The minima and saddles are r²SCAN+rVV10's.", "the path's start": "Si81 5.09 12.29 12.79; O105 5.05 11.66 14.28; H109 4.30 11.09 14.53; Sb113 3.52 12.42 16.93; C114 2.10 8.60 15.66; C115 2.80 9.62 16.53; O116 2.95 10.87 15.79; H117 1.11 8.94 15.37; H118 2.70 8.41 14.76; H119 2.00 7.66 16.20; H120 2.21 9.82 17.43; H121 3.79 9.26 16.82; C122 0.00 14.05 17.41; C123 0.58 12.67 17.18; O124 1.83 12.54 17.87; H125 -0.97 14.13 16.92; H126 0.66 14.81 16.99; H127 -0.12 14.24 18.47; H128 -0.09 11.90 17.59; H129 0.69 12.47 16.11; C130 3.92 15.99 15.96; C131 4.13 14.69 15.22; O132 3.09 13.73 15.53; H133 3.99 15.85 17.04; H134 2.93 16.40 15.73; H135 4.67 16.72 15.65; H136 4.09 14.85 14.14; H137 5.12 14.26 15.44", "the saddle": "Si81 5.08 12.29 12.84; O105 4.94 11.64 14.30; H109 4.04 10.72 14.72; Sb113 4.23 12.33 16.42; C114 2.32 8.35 15.69; C115 3.28 9.35 16.28; O116 3.28 10.58 15.49; H117 1.31 8.77 15.61; H118 2.66 8.04 14.71; H119 2.28 7.47 16.33; H120 2.98 9.66 17.29; H121 4.30 8.96 16.30; C122 0.89 13.83 17.80; C123 1.35 12.49 17.27; O124 2.71 12.23 17.64; H125 -0.16 14.00 17.55; H126 1.48 14.63 17.35; H127 1.01 13.87 18.88; H128 0.74 11.68 17.70; H129 1.22 12.44 16.18; C130 4.09 16.18 15.77; C131 4.36 14.88 15.06; O132 3.42 13.87 15.50; H133 4.24 16.08 16.85; H134 3.07 16.51 15.59; H135 4.77 16.95 15.40; H136 4.26 14.99 13.98; H137 5.40 14.55 15.24", "the path's end": "Si81 5.05 12.34 12.79; O105 4.78 11.62 14.20; H109 4.66 9.29 15.13; Sb113 4.29 12.14 16.03; C114 2.49 8.20 15.87; C115 3.60 8.77 16.72; O116 4.45 9.69 16.00; H117 1.87 9.00 15.45; H118 2.90 7.61 15.04; H119 1.86 7.54 16.46; H120 3.20 9.35 17.55; H121 4.23 7.98 17.13; C122 1.72 12.43 18.19; C123 1.38 12.22 16.73; O124 2.41 11.52 16.02; H125 0.87 12.87 18.72; H126 2.56 13.11 18.31; H127 1.97 11.48 18.67; H128 0.49 11.60 16.63; H129 1.17 13.18 16.25; C130 4.02 16.26 15.96; C131 4.49 15.00 15.27; O132 3.55 13.94 15.46; H133 3.95 16.12 17.04; H134 3.04 16.55 15.58; H135 4.72 17.08 15.76; H136 4.61 15.17 14.20; H137 5.48 14.71 15.66"}, "notes_on_the_results": {"doubts": ["Another proposed path, which might be lower, came to nothing in DFT. The path has a hump, at which no saddle was found."]}, "run_times": ["search for the step's paths with the learned potential PET-MAD and D3(BJ) (137 atoms): 3,812 s on 16 vCPUs (Intel Xeon).", "first guesses at the step's saddles with the learned potential PET-MAD and D3(BJ) (137 atoms): 549 s on 16 vCPUs (AMD EPYC).", "searches for saddles and their ends with a learned potential, and not DFT, 3 runs (137 atoms): 31 to 228 s each on one shared H100.", "turning groups about their bonds, with no energies: 4 s on 4 vCPUs (Intel Xeon).", "relaxations with a learned potential, and not DFT, 2 runs (128 to 137 atoms): 46 to 48 s each on one shared H100.", "checks of the proposed structures with the learned potential PET-MAD and D3(BJ), 2 runs (137 atoms): 57 to 300 s each on 8 vCPUs (AMD EPYC, Intel Xeon).", "r²SCAN+rVV10 relaxation in our DFT code, with the learned potential PET-MAD choosing the steps, 10 runs (112 to 137 atoms): 40 to 265 s each on 16 vCPUs (AMD EPYC, Intel Xeon).", "r²SCAN+rVV10 single point in our DFT code, with a search for lower electronic states, 13 runs (112 to 137 atoms): 43 to 159 s each on 16 vCPUs (AMD EPYC, Intel Xeon, Intel Xeon Platinum 8488C).", "r²SCAN+rVV10 relaxation of a molecule in our DFT code, with the learned potential PET-MAD choosing the steps (25 atoms): 63 s on 16 vCPUs (Intel Xeon).", "r²SCAN+rVV10 single point of a molecule in our DFT code, with a search for lower electronic states (25 atoms): 55 s on 16 vCPUs (Intel Xeon Platinum 8488C).", "r²SCAN+rVV10 search for saddles and their ends in our DFT code, with the learned potential PET-MAD choosing the steps (137 atoms): 10,860 s on 16 vCPUs (AMD EPYC).", "search for the lowest product with the learned potential PET-MAD and D3(BJ) (137 atoms): 1,193 s on 16 vCPUs (AMD EPYC).", "r²SCAN+rVV10 relaxation of a molecule in our DFT code, with the learned potential PET-MAD choosing the steps, 2 runs (9 atoms): 28 to 38 s each on 8 vCPUs (AMD EPYC).", "r²SCAN+rVV10 single point of a molecule in our DFT code, with a search for lower electronic states, 2 runs (9 atoms): 26 to 28 s each on 8 vCPUs (AMD EPYC).", "rev-vdW-DF2 single point in our DFT code, with a search for lower electronic states, 2 runs (112 to 128 atoms): 34 to 44 s each on 16 vCPUs (AMD EPYC).", "RPBE single point in our DFT code, with a search for lower electronic states, 2 runs (112 to 128 atoms): 29 to 113 s each on 16 vCPUs (AMD EPYC, Intel Xeon).", "HSE06-D3(BJ) single point in our DFT code, with a search for lower electronic states (128 atoms): 14 s on one H100.", "ωB97M-V single point in our DFT code, with a search for lower electronic states (128 atoms): 28 s on one H100.", "rev-vdW-DF2 single point of a molecule in our DFT code, with a search for lower electronic states (25 atoms): 34 s on 16 vCPUs (Intel Xeon).", "RPBE single point of a molecule in our DFT code, with a search for lower electronic states (25 atoms): 28 s on 16 vCPUs (Intel Xeon).", "HSE06-D3(BJ) single point of a molecule in our DFT code, with a search for lower electronic states (25 atoms): 14 s on one H100.", "ωB97M-V single point of a molecule in our DFT code, with a search for lower electronic states (25 atoms): 19 s on one H100.", "rev-vdW-DF2 single point of a molecule in our DFT code, with a search for lower electronic states (9 atoms): 22 s on 8 vCPUs (AMD EPYC).", "RPBE single point of a molecule in our DFT code, with a search for lower electronic states (9 atoms): 11 s on 8 vCPUs (AMD EPYC).", "HSE06-D3(BJ) single point of a molecule in our DFT code, with a search for lower electronic states (9 atoms): 24 s on 8 vCPUs (AMD EPYC).", "ωB97M-V single point of a molecule in our DFT code, with a search for lower electronic states (9 atoms): 62 s on 8 vCPUs (AMD EPYC).", "HSE06-D3(BJ) single point in our DFT code, with a search for lower electronic states (112 atoms): 18 s on one H200.", "ωB97M-V single point in our DFT code, with a search for lower electronic states (112 atoms): 29 s on one H200.", "rev-vdW-DF2 single points on 4 structures in our DFT code, with a search for lower electronic states (137 atoms): 294 s on 16 vCPUs (AMD EPYC 9755).", "RPBE single points on 4 structures in our DFT code, with a search for lower electronic states (137 atoms): 272 s on 16 vCPUs (AMD EPYC).", "HSE06-D3(BJ) single points on 4 structures in our DFT code, with a search for lower electronic states (137 atoms): 55 s on one H100.", "ωB97M-V single points on 4 structures in our DFT code, with a search for lower electronic states (137 atoms): 123 s on one H100.", "r²SCAN+rVV10 force constants by finite differences in our DFT code, 6 runs (25 to 137 atoms): 117 to 1,562 s each on 16 vCPUs (AMD EPYC, AMD EPYC 9755, Intel Xeon, Intel Xeon Platinum 8488C).", "r²SCAN+rVV10 force constants by finite differences in our DFT code (9 atoms): 107 s on 8 vCPUs (AMD EPYC).", "single points of a molecule or a capped cluster in HSE06-D3(BJ), ωB97M-V, r²SCAN+rVV10, in a triple-zeta basis, in our DFT code, 7 runs (6 to 31 atoms): 5 to 51 s each on 8 vCPUs (AMD EPYC, Intel Xeon).", "CCSD(T) of a molecule or a capped cluster in a triple-zeta basis, with MP2 in a quadruple-zeta one, in our DFT code, 2 runs (6 to 9 atoms): 7 to 11 s each on 8 vCPUs (AMD EPYC).", "CCSD(T) of a molecule or a capped cluster in a triple-zeta basis, with MP2 in a quadruple-zeta one, in our DFT code, 5 runs (22 to 31 atoms): 137 to 325 s each on 32 vCPUs (AMD EPYC, Intel Xeon)."]}